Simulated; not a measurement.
{"formula": "ScZr2Zn2", "space_group": "Cmcm", "property": "Bader charges", "method": {"name": "r²SCAN, with Bader's analysis of the density", "program": "our DFT code", "known_error": "In our tests on over 100 crystals, our DFT code's and VASP's mean charges of an element differed by 0.01 e in the median, and by about 0.3 e at most, in perchlorates, where our DFT code's match a calculation with all the electrons."}, "notes": ["Sites are numbered by element in the order of the structure's list, and are given only where an element's atoms differ by 0.05 e or more.", "A Bader charge is not an oxidation state: in a salt it's usually smaller, and in an alloy it also counts how the atoms share the space.", "Our own script averages the atoms' charges, and gives any maximum of the density on a bond between two like atoms of a non-metal or metalloid to those atoms.", "Electrons between the atoms, as in an electride, count as an atom's unless the density has a maximum there."], "structure": {"cell": {"a": 3.313, "b": 24.751, "c": 4.743}, "sites": [["Sc", "4c", 0, 0.1475, 0.25], ["Zr", "4c", 0, 0.7668, 0.25], ["Zr", "4c", 0, 0.9549, 0.25], ["Zn", "4c", 0, 0.3635, 0.25], ["Zn", "4c", 0, 0.5524, 0.25]], "relaxed_in": "r²SCAN", "starting_structure": "a calculated one from the Alexandria database"}, "values": {"mean_charges_e": {"Sc": 1.38, "Zr": 0.54, "Zn": -1.23}, "charges_of_unlike_sites_e": {"Zr1": -0.02, "Zr2": 1.1, "Zn1": -1.34, "Zn2": -1.12}, "mean_basin_volumes_Å3": {"Sc": 12.8, "Zr": 20.4, "Zn": 21.9}}, "ground_state": {"method": "r²SCAN", "program": "our DFT code", "energy_above_hull_meV_per_atom": 29, "magnetic_order": "none"}, "run_times": {"this_property": ["Our DFT code, r²SCAN single point with Bader charges (10 atoms, 540 k-points): 45 s on 4 vCPUs (AMD EPYC)."]}}